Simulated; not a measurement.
{"formula": "C14H12Cl2N2O2Os", "space_group": "C2/c", "property": "Mössbauer parameters", "of": {"nucleus": "189Os"}, "method": {"name": "r²SCAN+rVV10", "program": "dft", "known_error": "These runs use's own PAW data, which differ from the ground state's."}, "notes": ["The parameters are for atoms at rest. Velocities are for the γ ray of 36.2 keV. The coupling is eQVzz, for the ground level's tabulated quadrupole moment Q of +860 mb (Stone, IAEA, INDC(NDS)-0833, 2021).", "The isomer shift is against a source of ¹⁸⁹Ir, from the density at the nucleus by a straight line that is fitted to the measured shifts of 5 sites. So few sites, none of them in an alloy, make the known error itself unsure, and three of them are complex ions, which we calculated in salts of our own choice. We haven't compared this nucleus's calculated couplings with measured ones.", "Spin–orbit coupling is left out, which can move the gradients at and beside Os. In our tests it moved some heavy elements' by next to nothing, and Bi's in Bi₂Se₃ by over half.", "The remaining notes are on the crystal's structure and ground state.", "In a crystal of molecules, the gap in r²SCAN+rVV10 was typically 35 to 45% narrower than by G₀W₀ in our tests.", "With spin–orbit coupling a gap in r²SCAN+rVV10 is usually too narrow, so it needn't be nearer the real one than the gap without."], "values": {"sites": {"Os": {"isomer_shift_mm_per_s": 0.25, "quadrupole_coupling_mm_per_s": 26.04, "Vzz_1e21_V_per_m2": 36.6, "asymmetry": 0.0, "Vzz_axis": "at 88° to its shortest bond (to C)"}}}, "structure": {"cell": {"a": 6.334, "b": 17.834, "c": 13.154, "beta": 100.94}, "sites": [["N", "8f", 0.2044, 0.0155, 0.2967], ["H", "8f", 0.0177, 0.4267, 0.6403], ["H", "8f", 0.0307, 0.2674, 0.102], ["H", "8f", 0.0463, 0.314, 0.987], ["H", "8f", 0.1225, 0.1696, 0.8161], ["H", "8f", 0.1812, 0.4625, 0.435], ["H", "8f", 0.1898, 0.3235, 0.4606], ["Os", "4e", 0, 0.1095, 0.25], ["C", "8f", 0.0177, 0.4559, 0.3928], ["C", "8f", 0.0151, 0.319, 0.4409], ["C", "8f", 0.0846, 0.3864, 0.1157], ["C", "8f", 0.0933, 0.4813, 0.65], ["C", "8f", 0.1084, 0.0525, 0.7812], ["C", "8f", 0.206, 0.1834, 0.2889], ["C", "8f", 0.2085, 0.1169, 0.8251], ["O", "8f", 0.1638, 0.2713, 0.6875], ["Cl", "8f", 0.081, 0.0994, 0.0785]], "relaxed_in": "r²SCAN+rVV10", "starting_structure": "a measured one from the Crystallography Open Database"}, "ground_state": {"method": "r²SCAN+rVV10", "program": "dft", "energy_above_hull_meV_per_atom": 202, "magnetic_order": "none"}, "notes_on_the_results": {"notes": ["By Löwdin's projections in the DFT code, Os's d orbitals hold 6.62 electrons, and dxy + dx²−y² − (dxz + dyz)/2 − dz² is −0.12, with z along the axis of Vzz. These counts move charge from anions to cations, so they compare only between sites with like neighbours, and to about 0.03 electron. A positive imbalance makes Vzz more positive, but uneven p orbitals, which aren't counted, often outweigh it."]}, "run_times": {"this_property": ["r²SCAN+rVV10 single point with electric field gradients (66 atoms, 75 k-points): 2.1 min on 4 vCPUs (Intel Xeon).", "r²SCAN+rVV10 single point (66 atoms, 75 k-points): 40 s on 16 vCPUs (AMD EPYC).", "Together these used 19 vCPU-minutes."]}}